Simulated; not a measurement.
{"material": "amorphous LaAlO₃", "defect": "interstitial Cu", "method": "These results are calculated by density functional theory, in the hybrid HSE06 unless a key names another functional. The film is modelled by 6 periodic cells, with no surface, which were chosen from 8 for a low energy and a wide gap. First the learned potential PET-MAD-S 1.6 quenched them from the melt at about 60 K/ps, with springs to keep hot anions from pairing. r²SCAN then aged each by keeping whichever of over 100 local disturbances lowered it, and r²SCAN+rVV10 relaxed it to zero stress. Plain r²SCAN then relaxed its atoms once more. Each site is a random hollow of a cell. The film only relaxes about the defect, and isn't melted or annealed with it, so an impurity that was there during growth may be bonded otherwise. The search can move the defect by a bond or more, and to another place at each charge. Our plane-wave PAW DFT code relaxed each charge at fixed volume and spin, first in r²SCAN (500 eV) from distorted starts and from the neighbouring charges' structures, and then in HSE06 (450 eV) from the best of those, at the k-point (¼, ¼, ¼), with Γ too for the band edges. Spin–orbit coupling and zero-point motion are left out. Charged cells have Kumagai and Oba's correction, and vertical levels that of Gake et al., both in our own code, with the film's dielectric constants from perturbation theory in r²SCAN, at Γ in one to three of its cells.", "known_error": "In our tests, mostly on vacancies, H and main-group guests in oxides and nitrides, a site's thermodynamic level in HSE06 moved by 0.05 eV in VASP at the same structures (root mean square), by 0.2 in a cell four times as large, and by 0.2 with 60% more starts, which moved a mean of six sites by 0.1. Most hardly moved, and a few by 1 eV or more. Those starts moved HSE06's vertical levels by 0.4 eV, and formation energies in both HSE06 and r²SCAN by 0.2, apart from two sites in Si₃N₄. Where we compared them, HSE06's gaps of such cells lay from about 1.5 eV under measured ones (SiO₂ and AlN) to about 1 over (Nb₂O₅), so whether a level near an edge is in a real film's gap isn't settled.", "check_against_measurements": "In HSE06, eleven vertical levels in amorphous oxides were 0.9 eV from measured absorption, photoemission and detrapping energies (root mean square), which misses our bar of 0.6, though an absorption also has the attraction that these leave out. The error in a change was 1.2 eV, against 2.1 for predicting none. HSE06's thermodynamic levels in two silicate glasses failed against redox potentials in melts: under 80% of pairs were in order, and changes were worse than predicting none. A melt compensates each charge and these cells don't, and the errors follow the defect's charge, by about 1 eV for each unit.", "definitions": "A level is the Fermi level at which two relaxed charges are equal in energy, whatever barrier lies between them. A vertical level keeps the atoms of its first charge, and has no attraction between electron and hole. Each method's edges are its own highest filled and lowest empty levels of the same cell with nothing added. They can be tail states, and they and the film's own traps can lie on the miscoordinated atoms that a fast quench leaves. U is the level at which a charge gains an electron less that at which it loses one. It is given only at sites where every carrier is on or beside the defect, and the spin on the Cu changes in both steps with no bond between anions made or broken, so its mean needn't be the difference of the mean levels. A carrier counts as spread if under about half of it lies in a sphere of 15 atoms' volume. So small a cell can't hold a shallow, hydrogen-like state. A state with no unpaired electron is spin-restricted. Each method has its own state of each charge, which is the lowest that it found, except that one with a spread carrier has to be 0.7 eV lower to count, and one with a carrier trapped elsewhere 0.5 eV. Charges that weren't tried can be lower, as the film itself can trap further carriers. A bond is any contact within 0.45 Å of the covalent radii's sum that no third atom bridges at over 80°. Formation energies have the Fermi level at the method's own valence edge, and exchange atoms with fcc Cu. They leave out what the glass itself gained, where undoing the defect shows a gain. If the Cu held all the change, its formal valence would be the charge. An atom's spin or share is that in its Voronoi cell.", "charges_tried": ["+3", "+2", "+1", "0", "−1"], "site": "4 of 6", "place_angstrom": [3.3, 8.2, 9.27], "the_host_cells_atoms_by_number_of_bonds_in_r2scan": {"Al": {"4": 18, "5": 3}, "La": {"5": 1, "6": 6, "7": 10, "8": 4}, "O": {"3": 24, "4": 37, "5": 2}}, "structure_before_relaxing_made_from_the_r2scan_host": {"lattice_angstrom": [[11.902, 0.351, 0.035], [0.346, 11.219, -0.423], [0.026, -0.409, 11.36]], "positions_angstrom": {"Al1": [9.3, 8.89, 8.03], "Al2": [11.75, 7.16, 7.25], "Al3": [11.86, 4.49, 6.2], "Al4": [4.35, 1.67, 6.8], "Al5": [8.43, 8.56, 0.82], "Al6": [2.98, 4.96, 9.39], "Al7": [7.0, 9.37, 9.69], "Al8": [3.85, 4.18, 2.3], "Al9": [6.9, 2.57, 5.66], "Al10": [3.5, 7.81, 3.26], "Al11": [11.81, 8.93, 9.89], "Al12": [4.44, 10.61, 8.64], "Al13": [4.52, 2.49, 10.44], "Al14": [7.47, 3.2, 0.11], "Al15": [6.92, 3.77, 2.6], "Al16": [9.24, 3.97, 4.76], "Al17": [11.14, 1.96, 3.05], "Al18": [2.06, 10.48, 10.51], "Al19": [3.44, 1.39, 0.8], "Al20": [4.9, 1.44, 3.65], "Al21": [9.99, 2.93, 9.36], "La22": [5.13, 9.78, 1.43], "La23": [1.77, 1.89, 4.65], "La24": [2.36, 7.33, 0.39], "La25": [8.06, 5.72, 7.54], "La26": [3.8, 4.68, 5.91], "La27": [9.76, 8.42, 4.97], "La28": [6.03, 10.13, 5.41], "La29": [9.62, 0.05, 11.1], "La30": [11.67, 9.86, 2.2], "La31": [1.97, 9.15, 6.77], "La32": [8.18, 0.57, 3.15], "La33": [9.5, 5.98, 2.02], "La34": [11.05, 5.88, 10.09], "La35": [6.25, 5.96, 11.46], "La36": [5.01, 7.25, 8.21], "La37": [10.38, 0.74, 6.16], "La38": [7.34, 1.38, 8.5], "La39": [1.22, 1.65, 8.37], "La40": [0.93, 6.02, 3.69], "La41": [6.2, 6.78, 4.0], "La42": [1.05, 3.59, 0.58], "O43": [6.67, 6.02, 9.24], "O44": [5.27, 9.36, 9.53], "O45": [6.36, 11.12, 3.05], "O46": [8.87, 2.27, 10.58], "O47": [7.46, 8.31, 5.11], "O48": [4.96, 0.54, 7.99], "O49": [7.23, 2.28, 1.58], "O50": [0.37, 2.91, 2.79], "O51": [3.19, 5.73, 7.82], "O52": [6.2, 2.88, 10.28], "O53": [7.64, 4.69, 0.99], "O54": [12.26, 10.57, 10.26], "O55": [4.11, 6.01, 10.33], "O56": [9.74, 10.0, 6.77], "O57": [2.66, 10.66, 8.82], "O58": [8.08, 4.72, 3.63], "O59": [3.86, 3.14, 0.79], "O60": [9.28, 10.05, 1.13], "O61": [11.23, 5.34, 0.81], "O62": [9.39, 4.5, 8.97], "O63": [1.52, 5.15, 10.35], "O64": [2.8, 2.41, 6.84], "O65": [12.05, 8.43, -0.02], "O66": [2.43, 5.17, 1.93], "O67": [9.97, 7.36, 7.38], "O68": [11.64, 3.03, 9.91], "O69": [3.3, 3.22, 9.47], "O70": [9.7, 1.56, 8.29], "O71": [3.51, 6.43, 4.32], "O72": [8.2, 3.64, 6.13], "O73": [6.38, 2.58, 3.97], "O74": [10.9, 7.7, 3.02], "O75": [7.8, 10.93, 9.62], "O76": [3.91, 0.74, 2.31], "O77": [11.94, 5.48, 7.62], "O78": [9.17, 7.18, 0.04], "O79": [2.93, 9.75, 0.13], "O80": [1.45, 4.36, 5.23], "O81": [5.48, 4.82, 2.44], "O82": [4.25, 0.88, 5.23], "O83": [11.83, 2.78, 6.47], "O84": [4.68, 8.94, 3.89], "O85": [0.63, 7.84, 8.44], "O86": [10.08, 10.42, 3.91], "O87": [5.85, 6.05, 6.28], "O88": [10.1, 9.11, 9.56], "O89": [4.31, 0.71, 10.6], "O90": [1.86, 8.15, 2.77], "O91": [4.45, 7.54, 1.73], "O92": [7.6, 8.51, 8.27], "O93": [3.75, 3.02, 3.64], "O94": [6.97, 8.97, -0.08], "O95": [0.71, -0.14, 6.87], "O96": [4.27, 9.36, 7.08], "O97": [5.56, 2.94, 6.74], "O98": [7.63, 7.64, 2.16], "O99": [1.78, 1.26, 0.33], "O100": [10.35, 1.06, 1.81], "O101": [12.06, 0.73, 3.94], "O102": [12.3, 7.82, 5.73], "O103": [7.41, 0.93, 6.06], "O104": [10.54, 5.09, 5.1], "O105": [9.74, 2.4, 4.11], "Cu106": [3.3, 8.2, 9.27]}}, "gap_in_hse06_ev": 5.37, "gap_in_r2scan_ev": 4.31, "levels": [{"charges": "+3/+2", "above_valence_edge_in_hse06_ev": 0.42, "below_conduction_edge_in_hse06_ev": 4.96, "above_valence_edge_in_r2scan_ev": 0.13}, {"charges": "+2/+1", "above_valence_edge_in_hse06_ev": 2.02, "below_conduction_edge_in_hse06_ev": 3.36, "above_valence_edge_in_r2scan_ev": 1.26}, {"charges": "+1/0", "above_valence_edge_in_hse06_ev": 4.48, "below_conduction_edge_in_hse06_ev": 0.89, "above_valence_edge_in_r2scan_ev": 3.48}, {"charges": "0/−1", "above_valence_edge_in_hse06_ev": 3.73, "below_conduction_edge_in_hse06_ev": 1.64, "above_valence_edge_in_r2scan_ev": 2.94}, {"charges": "+1/−1", "above_valence_edge_in_hse06_ev": 4.11, "below_conduction_edge_in_hse06_ev": 1.27, "above_valence_edge_in_r2scan_ev": 3.21}], "vertical_levels": [{"from_charge": "+3", "to_charge": "+2", "above_valence_edge_in_hse06_ev": 1.76, "below_conduction_edge_in_hse06_ev": 3.61}, {"from_charge": "+2", "to_charge": "+3", "above_valence_edge_in_hse06_ev": -0.74, "below_conduction_edge_in_hse06_ev": 6.11, "notes_on_hse06": ["Here it lies within the valence band."]}, {"from_charge": "+2", "to_charge": "+1", "above_valence_edge_in_hse06_ev": 3.91, "below_conduction_edge_in_hse06_ev": 1.46}, {"from_charge": "+1", "to_charge": "+2", "above_valence_edge_in_hse06_ev": 0.12, "below_conduction_edge_in_hse06_ev": 5.25}, {"from_charge": "0", "to_charge": "+1", "above_valence_edge_in_hse06_ev": 2.07, "below_conduction_edge_in_hse06_ev": 3.3}, {"from_charge": "0", "to_charge": "−1", "above_valence_edge_in_hse06_ev": 4.85, "below_conduction_edge_in_hse06_ev": 0.52}, {"from_charge": "−1", "to_charge": "0", "above_valence_edge_in_hse06_ev": 2.69, "below_conduction_edge_in_hse06_ev": 2.68}], "u_by_charge_in_hse06_ev": {"+2": 1.6, "+1": 2.47, "0": -0.75}, "states_in_hse06": [{"charge": "+3", "unpaired_electrons": 0, "carriers": "on or beside the defect", "lowest_of_the_charges_tried_at_fermi_levels": "below 0.42 eV", "formation_energy_in_r2scan_ev": -2.17, "correction_included_in_hse06_ev": 1.38, "bonds_of_the_added_Cu": "O at 1.80, O at 1.84, O at 1.87, O at 1.90 Å", "other_minima": [{"uncorrected_energy_over_this_in_hse06_ev": -0.12, "unpaired_electrons": 2, "carriers": "some trapped elsewhere in the film"}], "unpaired_electrons_tried_in_either_method": [0, 2], "starts": {"HSE06": 2, "r²SCAN": 18}, "largest_force_ev_per_angstrom": 0.04, "relaxed_positions_of_atoms_that_moved_over_0.15_angstrom": {"Al1": [9.16, 8.99, 8.12], "Al2": [11.46, 7.23, 7.2], "Al4": [4.29, 1.65, 6.64], "Al5": [8.45, 8.53, 1.02], "Al6": [3.44, 5.59, 9.59], "Al7": [6.98, 9.46, 9.94], "Al8": [3.91, 4.17, 2.03], "Al9": [6.66, 2.57, 5.46], "Al10": [3.17, 8.23, 3.91], "Al12": [4.49, 10.77, 8.61], "Al13": [4.81, 2.89, 10.05], "Al14": [7.67, 3.05, -0.01], "Al15": [6.98, 3.7, 2.38], "Al16": [9.17, 3.81, 4.55], "Al19": [3.66, 1.64, 0.32], "Al20": [4.83, 1.48, 3.3], "Al21": [10.08, 3.04, 9.57], "La22": [5.0, 9.78, 1.14], "La24": [2.3, 7.4, 0.72], "La25": [8.96, 4.93, 7.42], "La26": [3.65, 4.83, 6.36], "La27": [9.45, 8.38, 4.82], "La28": [5.71, 10.25, 5.05], "La29": [9.59, -0.11, 11.27], "La30": [11.61, 9.87, 2.39], "La31": [2.02, 8.95, 6.77], "La33": [9.65, 5.9, 1.99], "La34": [11.42, 5.97, 10.17], "La35": [7.26, 5.8, 10.53], "La36": [6.11, 7.3, 7.07], "La38": [7.51, 1.05, 8.24], "La39": [1.14, 1.43, 8.4], "La40": [0.92, 6.12, 3.86], "La41": [6.16, 6.62, 3.53], "La42": [1.13, 3.57, 0.74], "O43": [7.08, 5.72, 8.34], "O44": [5.19, 9.62, 9.9], "O45": [6.16, 11.0, 2.93], "O46": [9.18, 2.07, 10.68], "O47": [7.04, 8.25, 5.2], "O48": [4.92, 0.31, 7.6], "O49": [7.39, 2.18, 1.47], "O51": [3.62, 6.72, 8.18], "O52": [6.55, 2.91, 10.06], "O53": [7.76, 4.61, 0.82], "O55": [4.4, 6.82, 10.56], "O56": [9.26, 10.43, 7.14], "O58": [8.15, 4.62, 3.39], "O59": [3.92, 3.41, 0.34], "O60": [9.24, 10.03, 1.28], "O61": [11.62, 5.63, 0.94], "O62": [9.41, 4.68, 9.65], "O63": [1.92, 5.38, 10.38], "O64": [2.73, 2.28, 6.97], "O66": [2.56, 5.27, 2.0], "O67": [9.7, 7.53, 7.2], "O68": [11.78, 3.19, 9.95], "O69": [4.13, 4.11, 9.05], "O70": [9.52, 2.36, 8.04], "O71": [2.9, 6.84, 4.96], "O72": [8.04, 3.55, 5.84], "O73": [6.29, 2.54, 3.72], "O74": [10.82, 7.64, 3.14], "O75": [7.74, 11.0, 9.81], "O76": [4.4, 0.85, 1.63], "O77": [11.52, 5.49, 7.54], "O81": [5.53, 4.74, 2.25], "O82": [4.13, 1.08, 4.95], "O84": [3.45, 9.55, 5.0], "O85": [0.47, 7.64, 8.47], "O86": [9.98, 10.4, 4.06], "O87": [5.52, 5.75, 5.53], "O89": [4.34, 1.14, 10.02], "O90": [1.71, 8.23, 2.9], "O91": [4.51, 8.16, 2.76], "O92": [7.51, 8.57, 8.56], "O93": [3.56, 2.83, 3.09], "O94": [7.0, 8.87, 0.04], "O95": [0.4, -0.38, 7.2], "O96": [4.45, 9.07, 7.69], "O97": [5.37, 2.99, 6.55], "O98": [8.02, 7.67, 2.51], "O99": [1.96, 1.34, 0.14], "O100": [10.51, 0.83, 1.9], "O101": [12.06, 0.73, 4.12], "O102": [12.05, 7.91, 5.74], "O103": [7.15, 0.9, 5.79], "O104": [10.43, 4.87, 5.15], "O105": [9.7, 2.24, 4.06], "Cu106": [4.32, 8.09, 9.2]}}, {"charge": "+2", "unpaired_electrons": 1, "carriers": "on or beside the defect", "lowest_of_the_charges_tried_at_fermi_levels": "above 0.42 eV and below 2.02 eV", "formation_energy_in_r2scan_ev": -2.03, "correction_included_in_hse06_ev": 0.69, "bonds_of_the_added_Cu": "O at 1.94, O at 1.96, O at 2.02, O at 2.02 Å", "atoms_with_most_spin": [{"atom": "Cu106", "spin": 0.65}, {"atom": "O96", "spin": 0.1, "from_the_added_atom_angstrom": 1.9, "bonds": "Al at 1.89, Cu at 1.94, La at 2.43, La at 2.52, La at 2.99 Å"}], "unpaired_electrons_tried_in_either_method": [1], "starts": {"HSE06": 1, "r²SCAN": 11}, "largest_force_ev_per_angstrom": 0.039, "relaxed_positions_of_atoms_that_moved_over_0.15_angstrom": {"Al1": [9.16, 8.99, 8.13], "Al2": [11.46, 7.24, 7.2], "Al4": [4.29, 1.69, 6.66], "Al5": [8.43, 8.54, 1.02], "Al6": [3.44, 5.57, 9.54], "Al7": [6.98, 9.5, 9.94], "Al8": [3.9, 4.15, 2.05], "Al9": [6.65, 2.59, 5.47], "Al10": [3.13, 8.24, 3.85], "Al12": [4.51, 10.75, 8.6], "Al13": [4.8, 2.87, 10.06], "Al14": [7.67, 3.07, 0.0], "Al15": [6.96, 3.7, 2.39], "Al16": [9.16, 3.81, 4.57], "Al19": [3.67, 1.63, 0.33], "Al20": [4.83, 1.46, 3.32], "Al21": [10.09, 3.03, 9.58], "La22": [5.01, 9.78, 1.12], "La24": [2.35, 7.35, 0.7], "La25": [8.93, 4.97, 7.45], "La26": [3.62, 4.86, 6.38], "La27": [9.41, 8.38, 4.84], "La28": [5.65, 10.25, 5.12], "La29": [9.61, -0.1, 11.28], "La30": [11.59, 9.84, 2.38], "La31": [2.1, 8.91, 6.78], "La32": [8.05, 0.54, 3.23], "La33": [9.61, 5.89, 1.97], "La34": [11.43, 5.96, 10.17], "La35": [7.14, 5.84, 10.57], "La36": [6.03, 7.33, 7.13], "La38": [7.51, 1.05, 8.23], "La39": [1.16, 1.41, 8.41], "La40": [0.88, 6.12, 3.86], "La41": [6.12, 6.64, 3.56], "La42": [1.12, 3.55, 0.74], "O43": [7.06, 5.74, 8.39], "O44": [5.23, 9.74, 9.94], "O45": [6.15, 10.99, 2.97], "O46": [9.21, 2.11, 10.74], "O47": [7.0, 8.27, 5.22], "O48": [4.95, 0.38, 7.62], "O49": [7.39, 2.19, 1.48], "O51": [3.56, 6.61, 8.09], "O52": [6.55, 2.89, 10.06], "O53": [7.71, 4.63, 0.83], "O55": [4.43, 6.68, 10.59], "O56": [9.26, 10.41, 7.11], "O58": [8.14, 4.61, 3.4], "O59": [3.93, 3.4, 0.36], "O60": [9.23, 10.03, 1.28], "O61": [11.59, 5.59, 0.94], "O62": [9.43, 4.67, 9.64], "O63": [1.92, 5.35, 10.37], "O64": [2.72, 2.29, 6.97], "O67": [9.69, 7.53, 7.22], "O68": [11.8, 3.16, 9.95], "O69": [4.1, 4.06, 9.04], "O70": [9.52, 2.32, 8.07], "O71": [2.87, 6.88, 4.94], "O72": [8.03, 3.56, 5.87], "O73": [6.29, 2.53, 3.73], "O74": [10.78, 7.63, 3.14], "O75": [7.8, 11.01, 9.8], "O76": [4.42, 0.85, 1.65], "O77": [11.51, 5.49, 7.55], "O81": [5.51, 4.74, 2.29], "O82": [4.13, 1.1, 4.98], "O84": [3.4, 9.58, 4.92], "O85": [0.47, 7.65, 8.46], "O86": [9.97, 10.39, 4.06], "O87": [5.51, 5.78, 5.55], "O89": [4.31, 1.15, 10.02], "O90": [1.67, 8.21, 2.85], "O91": [4.46, 8.11, 2.7], "O92": [7.5, 8.6, 8.56], "O93": [3.55, 2.81, 3.11], "O94": [6.99, 8.89, 0.04], "O95": [0.44, -0.4, 7.2], "O96": [4.47, 9.13, 7.62], "O97": [5.37, 3.03, 6.54], "O98": [7.99, 7.69, 2.51], "O99": [1.96, 1.31, 0.17], "O100": [10.51, 0.82, 1.92], "O101": [12.06, 0.72, 4.14], "O102": [12.02, 7.89, 5.72], "O103": [7.15, 0.91, 5.8], "O104": [10.42, 4.87, 5.16], "O105": [9.69, 2.23, 4.08], "Cu106": [4.26, 8.1, 9.25]}}, {"charge": "+1", "unpaired_electrons": 0, "carriers": "on or beside the defect", "lowest_of_the_charges_tried_at_fermi_levels": "above 2.02 eV and below 4.11 eV", "formation_energy_in_r2scan_ev": -0.77, "correction_included_in_hse06_ev": 0.22, "bonds_of_the_added_Cu": "O at 1.86, O at 1.90, O at 2.36, La at 3.06 Å", "unpaired_electrons_tried_in_either_method": [0, 2], "starts": {"HSE06": 1, "r²SCAN": 14}, "largest_force_ev_per_angstrom": 0.013, "relaxed_positions_of_atoms_that_moved_over_0.15_angstrom": {"Al2": [11.58, 7.24, 7.16], "Al4": [4.28, 1.77, 6.71], "Al5": [8.39, 8.53, 1.02], "Al6": [3.34, 5.48, 9.37], "Al7": [7.03, 9.5, 9.9], "Al8": [3.86, 4.19, 2.08], "Al9": [6.7, 2.61, 5.52], "Al10": [3.11, 8.17, 3.71], "Al12": [4.53, 10.77, 8.56], "Al13": [4.75, 2.86, 10.1], "Al14": [7.64, 3.09, 0.06], "Al15": [6.93, 3.74, 2.45], "Al16": [9.17, 3.81, 4.63], "Al17": [11.13, 1.83, 3.12], "Al19": [3.63, 1.63, 0.37], "Al20": [4.81, 1.52, 3.41], "Al21": [10.08, 2.98, 9.57], "La22": [5.08, 9.89, 1.2], "La24": [2.36, 7.31, 0.63], "La25": [8.82, 5.23, 7.43], "La26": [3.64, 4.84, 6.17], "La27": [9.19, 8.46, 4.82], "La28": [5.54, 10.27, 5.24], "La29": [9.65, -0.07, 11.25], "La30": [11.54, 9.79, 2.38], "La31": [2.18, 8.95, 6.85], "La32": [8.03, 0.57, 3.24], "La34": [11.36, 5.95, 10.18], "La35": [6.95, 5.78, 10.67], "La36": [5.77, 7.38, 7.33], "La38": [7.54, 1.01, 8.2], "La39": [1.11, 1.42, 8.41], "La41": [5.98, 6.69, 3.68], "O43": [7.0, 5.81, 8.51], "O44": [5.31, 9.83, 9.87], "O45": [6.15, 11.05, 3.01], "O46": [9.2, 2.17, 10.84], "O47": [6.86, 8.33, 5.29], "O48": [5.02, 0.54, 7.7], "O51": [3.47, 6.41, 7.85], "O52": [6.49, 2.99, 10.15], "O55": [4.41, 6.34, 10.54], "O56": [9.24, 10.35, 6.98], "O58": [8.11, 4.61, 3.49], "O59": [3.88, 3.4, 0.42], "O61": [11.52, 5.59, 0.96], "O62": [9.42, 4.6, 9.49], "O63": [1.82, 5.36, 10.27], "O64": [2.67, 2.28, 6.95], "O67": [9.81, 7.58, 7.12], "O68": [11.78, 3.17, 9.98], "O69": [3.95, 3.91, 9.01], "O70": [9.7, 1.94, 8.22], "O71": [3.17, 6.62, 4.55], "O72": [8.12, 3.52, 6.0], "O73": [6.29, 2.57, 3.79], "O74": [10.71, 7.65, 3.22], "O75": [7.87, 11.01, 9.78], "O76": [4.29, 0.92, 1.77], "O77": [11.49, 5.5, 7.55], "O82": [4.1, 1.11, 5.04], "O84": [3.34, 9.47, 4.82], "O85": [0.49, 7.66, 8.47], "O86": [9.92, 10.4, 4.03], "O87": [5.68, 5.8, 5.69], "O89": [4.31, 1.14, 10.09], "O90": [1.62, 8.14, 2.78], "O91": [4.41, 8.13, 2.51], "O92": [7.54, 8.61, 8.5], "O93": [3.57, 2.92, 3.26], "O95": [0.47, -0.39, 7.18], "O96": [4.51, 9.36, 7.34], "O97": [5.38, 3.07, 6.53], "O98": [7.9, 7.73, 2.55], "O99": [1.93, 1.28, 0.19], "O100": [10.47, 0.82, 1.92], "O101": [12.04, 0.7, 4.13], "O103": [7.2, 0.94, 5.81], "O104": [10.41, 4.91, 5.15], "O105": [9.69, 2.25, 4.08], "Cu106": [4.48, 8.12, 10.01]}}, {"charge": "0", "unpaired_electrons": 1, "carriers": "on or beside the defect", "formation_energy_in_r2scan_ev": 2.71, "bonds_of_the_added_Cu": "O at 1.93, O at 1.99, La at 2.88, La at 2.88, La at 3.61 Å", "atoms_with_most_spin": [{"atom": "Cu106", "spin": 0.48}], "other_minima": [{"uncorrected_energy_over_this_in_hse06_ev": 0.24, "unpaired_electrons": 1}], "unpaired_electrons_tried_in_either_method": [1], "starts": {"HSE06": 2, "r²SCAN": 16}, "largest_force_ev_per_angstrom": 0.03, "relaxed_positions_of_atoms_that_moved_over_0.15_angstrom": {"Al6": [3.0, 4.74, 9.39], "Al12": [4.51, 11.06, 8.94], "Al13": [4.46, 2.93, 10.6], "La24": [2.3, 7.15, 0.44], "La36": [5.13, 7.3, 7.8], "O44": [5.31, 9.53, 9.19], "O51": [3.42, 5.61, 7.93], "O55": [4.26, 4.83, 10.66], "O57": [2.76, 10.78, 8.87], "O59": [3.75, 3.18, 0.93], "O69": [3.08, 2.95, 9.45], "O84": [4.74, 8.9, 3.7], "O87": [5.94, 5.92, 6.11], "O89": [4.43, 0.89, 10.74], "O96": [4.15, 9.0, 6.54], "Cu106": [3.93, 8.46, 10.14]}}, {"charge": "−1", "unpaired_electrons": 0, "carriers": "on or beside the defect", "lowest_of_the_charges_tried_at_fermi_levels": "above 4.11 eV", "formation_energy_in_r2scan_ev": 5.66, "correction_included_in_hse06_ev": -0.05, "bonds_of_the_added_Cu": "O at 2.09, O at 2.19, La at 2.85, La at 2.86, La at 3.73 Å", "unpaired_electrons_tried_in_either_method": [0], "starts": {"HSE06": 1, "r²SCAN": 16}, "largest_force_ev_per_angstrom": 0.03, "relaxed_positions_of_atoms_that_moved_over_0.15_angstrom": {"Al6": [3.02, 4.7, 9.41], "Al12": [4.54, 11.06, 8.93], "Al13": [4.43, 2.83, 10.65], "Al18": [2.06, 10.63, 10.39], "Al19": [3.38, 1.21, 0.82], "La22": [5.23, 9.81, 1.54], "La24": [2.27, 7.04, 0.46], "La31": [1.92, 9.15, 6.99], "La35": [6.12, 5.92, 11.38], "La36": [5.01, 7.33, 7.9], "O43": [6.5, 6.05, 9.17], "O44": [5.33, 9.54, 9.17], "O51": [3.42, 5.53, 7.94], "O54": [12.32, 10.55, 10.09], "O55": [4.21, 4.76, 10.75], "O57": [2.78, 10.88, 8.76], "O59": [3.68, 3.04, 0.96], "O65": [12.14, 8.54, 0.1], "O69": [3.1, 2.92, 9.44], "O79": [3.34, 10.5, 0.1], "O84": [4.75, 8.93, 3.71], "O85": [0.51, 7.65, 8.5], "O87": [5.92, 5.95, 6.13], "O89": [4.45, 0.91, 10.72], "O96": [4.11, 9.01, 6.54], "O99": [1.68, 1.38, 0.23], "Cu106": [3.7, 8.48, 10.17]}}]}